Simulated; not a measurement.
{"formula": "SrSbF5", "space_group": "Pbcm", "property": "Bader charges", "method": {"name": "r²SCAN, with Bader's analysis of the density", "program": "our DFT code", "known_error": "In our tests on over 100 crystals, our DFT code's and VASP's mean charges of an element differed by 0.01 e in the median, and by about 0.3 e at most, in perchlorates, where our DFT code's match a calculation with all the electrons."}, "notes": ["A Bader charge is not an oxidation state: in a salt it's usually smaller, and in an alloy it also counts how the atoms share the space.", "Our own script averages the atoms' charges, and gives any maximum of the density on a bond between two like atoms of a non-metal or metalloid to those atoms.", "The values leave out spin–orbit coupling.", "The remaining notes are on the crystal's structure and ground state.", "The gap of a halide in r²SCAN is typically 25 to 35% too narrow, by our tests."], "caution": "The crystal's structure or ground state is in some doubt; see the notes after the results.", "structure": {"cell": {"a": 4.403, "b": 8.801, "c": 11.179}, "sites": [["Sr", "4c", 0.013, 0.25, 0], ["Sb", "4d", 0.3922, 0.0541, 0.25], ["F", "4d", 0.0764, 0.2146, 0.25], ["F", "8e", 0.0897, 0.5117, 0.6129], ["F", "8e", 0.4743, 0.703, 0.1119]], "relaxed_in": "r²SCAN", "starting_structure": "a measured one from the Crystallography Open Database"}, "values": {"mean_charges_e": {"Sr": 1.76, "Sb": 2.23, "F": -0.8}, "mean_basin_volumes_Å3": {"Sr": 16.4, "Sb": 19.0, "F": 14.5}}, "ground_state": {"method": "r²SCAN", "program": "our DFT code", "energy_above_hull_meV_per_atom": 0, "magnetic_order": "none"}, "notes_on_the_results": {"notes": ["The remaining notes are on the crystal's structure and ground state.", "Learned potentials relaxed some other structures of this formula and put them higher, and DFT didn't calculate them, so one may still be lower."]}, "run_times": {"this_property": ["Our DFT code, r²SCAN single point with Bader charges (28 atoms, 108 k-points): 19 s on 16 vCPUs (AMD EPYC)."]}}